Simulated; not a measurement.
{"series": "the reactions of one O vacancy (at O203, a vacancy of O) in a stack of SiO₂ on strained Si₀.₇₅Ge₀.₂₅(001), by the reagent", "what_changes": "the reagent", "about": "These values are gathered from the members' own records, and the series may have further members that aren't given here. A pair of members is compared in the methods that have both. The methods disagree on it if two put it in opposite orders, each by more than any stated margin, and it's otherwise too close to tell if one is within that margin. Signs are counted likewise. A percentage is null where the mean size is within the margin. Agreement between methods doesn't show that they're right.", "quantities": [{"quantity": "the barrier from the start, in eV", "methods_and_checks": [{"for": ["H that leaves"], "about": "Plane-wave PAW DFT, with waves that fade out about a cutoff of 510 eV and end at 561, the one k-point (¼, ¼, ¼) and 0.01 eV of Gaussian smearing. A learned potential proposed each route, and r²SCAN and HSE06 each relaxed its ends and its elastic band, unless a member's note says otherwise. The other hybrids are single points on HSE06's path, and the other functionals on r²SCAN's. Each member has its own lowest route, so the partner atoms can differ, as well as what the series changes. A route has a start and an end. Each is this route's own local minimum, with the reactants or the products side by side, and their lowest form can lie well under it. Against 10 measured activation energies of H₂'s reaction with dangling bonds and of the H's loss, with zero-point terms, HSE06 was 0.35 eV off on average (16% of their size). That missed our marks, but beat predicting no change between like cases. The others' mean misses were: HISS 0.36 eV (17%), r²SCAN 0.39 eV (18%). At the Si and Ge of a channel, its barriers counted from H₂ in the gas were on average 0.33 eV too low (21%), and its energies to free an H atom 0.48 eV too high (18%). Some of the measured barriers count from H₂ dissolved in the oxide, which could move that first error by 0.1 eV (6%) either way. Those are all in Si, SiGe, SiC or SiO₂, and no other material's, passivant's or step's energy was checked. On SiO₂ on strained Si₀.₇₅Ge₀.₂₅(001): The disorder of so small a cell leaves a built-in field of about 0.5 V/nm in the film, in HSE06, which shifts its levels with depth. The alloy's order has two planes of pure Si and two of half Ge in turn, which a trend with depth will follow. The three planes beside interface 2 have no Ge."}, {"for": ["HF", "H₂", "H₂O", "NH₃"], "about": "Plane-wave PAW DFT, with waves that fade out about a cutoff of 510 eV and end at 561, the one k-point (¼, ¼, ¼) and 0.01 eV of Gaussian smearing. A learned potential proposed each route, and r²SCAN and HSE06 each relaxed its ends and its elastic band, unless a member's note says otherwise. The other hybrids are single points on HSE06's path, and the other functionals on r²SCAN's. Each member has its own lowest route, so the partner atoms can differ, as well as what the series changes. A route has a start and an end. Each is this route's own local minimum, with the reactants or the products side by side, and their lowest form can lie well under it. A site alone was relaxed once from the clean stack's structure, with no search for lower forms. Against 10 measured activation energies of H₂'s reaction with dangling bonds and of the H's loss, with zero-point terms, HSE06 was 0.35 eV off on average (16% of their size). That missed our marks, but beat predicting no change between like cases. The others' mean misses were: HISS 0.36 eV (17%), r²SCAN 0.39 eV (18%). At the Si and Ge of a channel, its barriers counted from H₂ in the gas were on average 0.33 eV too low (21%), and its energies to free an H atom 0.48 eV too high (18%). Some of the measured barriers count from H₂ dissolved in the oxide, which could move that first error by 0.1 eV (6%) either way. Those are all in Si, SiGe, SiC or SiO₂, and no other material's, passivant's or step's energy was checked. On SiO₂ on strained Si₀.₇₅Ge₀.₂₅(001): The disorder of so small a cell leaves a built-in field of about 0.5 V/nm in the film, in HSE06, which shifts its levels with depth. The alloy's order has two planes of pure Si and two of half Ge in turn, which a trend with depth will follow. The three planes beside interface 2 have no Ge."}], "members": [{"member": "H that leaves", "note": "The step is Si–H–Si → Si–Si + H on a nearby anion, in a cell of charge +1. In HSE06 the path passes a well of at least 0.59 eV, so it is more than one step, and only one of its tops was climbed. In r²SCAN the path passes a well of at least 0.78 eV, so it is more than one step, and only one of its tops was climbed.", "HSE06": 1.86, "HISS": 2.07, "r²SCAN": 1.87}, {"member": "HF", "note": "The step is Si–Si + HF → Si–F + H–Si.", "HSE06": 1.74, "HISS": 1.84, "r²SCAN": 1.6, "r²SCAN+rVV10": 1.61, "RPBE": 1.62}, {"member": "H₂", "note": "The step is Si–Si + H₂ → Si–H + H–Si.", "HSE06": 2.14, "HISS": 2.3, "r²SCAN": 2.16, "r²SCAN+rVV10": 2.17, "RPBE": 2.18}, {"member": "H₂O", "note": "The step is Si–Si + H₂O → Si–OH + H–Si.", "HSE06": 1.5, "HISS": 1.64, "r²SCAN": 1.54, "r²SCAN+rVV10": 1.55, "RPBE": 1.51}, {"member": "NH₃", "note": "The step is Si–Si + NH₃ → Si–NH₂ + H–Si. In HSE06 and r²SCAN the step between the relaxed ends differs from its name, as Si123–N209 also forms and Si98–N209 is bonded at both ends.", "HSE06": 1.13, "HISS": 1.15, "r²SCAN": 1.2, "r²SCAN+rVV10": 1.22, "RPBE": 1.3}], "agreement": {"margin": 0.05, "all methods": {"on_each_member's_sign": {"agree": 5, "disagree": 0}, "on_each_pair's_order": {"agree": 10, "disagree": 0}}, "HISS against HSE06": {"on_each_member's_sign": {"agree": 5, "disagree": 0}, "on_each_pair's_order": {"agree": 10, "disagree": 0}, "mean_difference": 0.126, "mean_absolute_difference_as_percent_of_the_mean_size": 7.5, "mean_absolute_difference_in_changes_between_members_as_percent_of_their_mean_size": 18.5}, "r²SCAN against HSE06": {"on_each_member's_sign": {"agree": 5, "disagree": 0}, "on_each_pair's_order": {"agree": 10, "disagree": 0}, "mean_difference": 0.0, "mean_absolute_difference_as_percent_of_the_mean_size": 3.3, "mean_absolute_difference_in_changes_between_members_as_percent_of_their_mean_size": 18.9}, "r²SCAN+rVV10 against HSE06": {"on_each_member's_sign": {"agree": 4, "disagree": 0}, "on_each_pair's_order": {"agree": 6, "disagree": 0}, "mean_difference": 0.01, "mean_absolute_difference_as_percent_of_the_mean_size": 4.6, "mean_absolute_difference_in_changes_between_members_as_percent_of_their_mean_size": 20.8}, "RPBE against HSE06": {"on_each_member's_sign": {"agree": 4, "disagree": 0}, "on_each_pair's_order": {"agree": 6, "disagree": 0}, "mean_difference": 0.025, "mean_absolute_difference_as_percent_of_the_mean_size": 5.2, "mean_absolute_difference_in_changes_between_members_as_percent_of_their_mean_size": 27.5}}}, {"quantity": "the reverse barrier, in eV", "methods_and_checks": [{"for": ["H that leaves"], "about": "Plane-wave PAW DFT, with waves that fade out about a cutoff of 510 eV and end at 561, the one k-point (¼, ¼, ¼) and 0.01 eV of Gaussian smearing. A learned potential proposed each route, and r²SCAN and HSE06 each relaxed its ends and its elastic band, unless a member's note says otherwise. The other hybrids are single points on HSE06's path, and the other functionals on r²SCAN's. Each member has its own lowest route, so the partner atoms can differ, as well as what the series changes. A route has a start and an end. Each is this route's own local minimum, with the reactants or the products side by side, and their lowest form can lie well under it. Against 10 measured activation energies of H₂'s reaction with dangling bonds and of the H's loss, with zero-point terms, HSE06 was 0.35 eV off on average (16% of their size). That missed our marks, but beat predicting no change between like cases. The others' mean misses were: HISS 0.36 eV (17%), r²SCAN 0.39 eV (18%). At the Si and Ge of a channel, its barriers counted from H₂ in the gas were on average 0.33 eV too low (21%), and its energies to free an H atom 0.48 eV too high (18%). Some of the measured barriers count from H₂ dissolved in the oxide, which could move that first error by 0.1 eV (6%) either way. Those are all in Si, SiGe, SiC or SiO₂, and no other material's, passivant's or step's energy was checked. On SiO₂ on strained Si₀.₇₅Ge₀.₂₅(001): The disorder of so small a cell leaves a built-in field of about 0.5 V/nm in the film, in HSE06, which shifts its levels with depth. The alloy's order has two planes of pure Si and two of half Ge in turn, which a trend with depth will follow. The three planes beside interface 2 have no Ge."}, {"for": ["HF", "H₂", "H₂O", "NH₃"], "about": "Plane-wave PAW DFT, with waves that fade out about a cutoff of 510 eV and end at 561, the one k-point (¼, ¼, ¼) and 0.01 eV of Gaussian smearing. A learned potential proposed each route, and r²SCAN and HSE06 each relaxed its ends and its elastic band, unless a member's note says otherwise. The other hybrids are single points on HSE06's path, and the other functionals on r²SCAN's. Each member has its own lowest route, so the partner atoms can differ, as well as what the series changes. A route has a start and an end. Each is this route's own local minimum, with the reactants or the products side by side, and their lowest form can lie well under it. A site alone was relaxed once from the clean stack's structure, with no search for lower forms. Against 10 measured activation energies of H₂'s reaction with dangling bonds and of the H's loss, with zero-point terms, HSE06 was 0.35 eV off on average (16% of their size). That missed our marks, but beat predicting no change between like cases. The others' mean misses were: HISS 0.36 eV (17%), r²SCAN 0.39 eV (18%). At the Si and Ge of a channel, its barriers counted from H₂ in the gas were on average 0.33 eV too low (21%), and its energies to free an H atom 0.48 eV too high (18%). Some of the measured barriers count from H₂ dissolved in the oxide, which could move that first error by 0.1 eV (6%) either way. Those are all in Si, SiGe, SiC or SiO₂, and no other material's, passivant's or step's energy was checked. On SiO₂ on strained Si₀.₇₅Ge₀.₂₅(001): The disorder of so small a cell leaves a built-in field of about 0.5 V/nm in the film, in HSE06, which shifts its levels with depth. The alloy's order has two planes of pure Si and two of half Ge in turn, which a trend with depth will follow. The three planes beside interface 2 have no Ge."}], "members": [{"member": "H that leaves", "note": "The step is Si–H–Si → Si–Si + H on a nearby anion, in a cell of charge +1. In HSE06 the path passes a well of at least 0.59 eV, so it is more than one step, and only one of its tops was climbed. In r²SCAN the path passes a well of at least 0.78 eV, so it is more than one step, and only one of its tops was climbed.", "HSE06": 1.13, "HISS": 1.26, "r²SCAN": 1.04}, {"member": "HF", "note": "The step is Si–Si + HF → Si–F + H–Si.", "HSE06": 3.0, "HISS": 3.32, "r²SCAN": 2.9, "r²SCAN+rVV10": 2.87, "RPBE": 2.42}, {"member": "H₂", "note": "The step is Si–Si + H₂ → Si–H + H–Si.", "HSE06": 2.77, "HISS": 3.06, "r²SCAN": 2.69, "r²SCAN+rVV10": 2.67, "RPBE": 2.44}, {"member": "H₂O", "note": "The step is Si–Si + H₂O → Si–OH + H–Si.", "HSE06": 2.68, "HISS": 2.97, "r²SCAN": 2.69, "r²SCAN+rVV10": 2.65, "RPBE": 2.38}, {"member": "NH₃", "note": "The step is Si–Si + NH₃ → Si–NH₂ + H–Si. In HSE06 and r²SCAN the step between the relaxed ends differs from its name, as Si123–N209 also forms and Si98–N209 is bonded at both ends.", "HSE06": 1.98, "HISS": 2.13, "r²SCAN": 2.04, "r²SCAN+rVV10": 2.04, "RPBE": 1.92}], "agreement": {"margin": 0.05, "all methods": {"on_each_member's_sign": {"agree": 5, "disagree": 0}, "on_each_pair's_order": {"agree": 7, "disagree": 0, "too_close_to_tell": 3}}, "HISS against HSE06": {"on_each_member's_sign": {"agree": 5, "disagree": 0}, "on_each_pair's_order": {"agree": 10, "disagree": 0}, "mean_difference": 0.236, "mean_absolute_difference_as_percent_of_the_mean_size": 10.2, "mean_absolute_difference_in_changes_between_members_as_percent_of_their_mean_size": 11.5}, "r²SCAN against HSE06": {"on_each_member's_sign": {"agree": 5, "disagree": 0}, "on_each_pair's_order": {"agree": 9, "disagree": 0, "too_close_to_tell": 1}, "mean_difference": -0.04, "mean_absolute_difference_as_percent_of_the_mean_size": 2.9, "mean_absolute_difference_in_changes_between_members_as_percent_of_their_mean_size": 9.3}, "r²SCAN+rVV10 against HSE06": {"on_each_member's_sign": {"agree": 4, "disagree": 0}, "on_each_pair's_order": {"agree": 5, "disagree": 0, "too_close_to_tell": 1}, "mean_difference": -0.05, "mean_absolute_difference_as_percent_of_the_mean_size": 3.1, "mean_absolute_difference_in_changes_between_members_as_percent_of_their_mean_size": 20.3}, "RPBE against HSE06": {"on_each_member's_sign": {"agree": 4, "disagree": 0}, "on_each_pair's_order": {"agree": 4, "disagree": 0, "too_close_to_tell": 2}, "mean_difference": -0.318, "mean_absolute_difference_as_percent_of_the_mean_size": 12.2, "mean_absolute_difference_in_changes_between_members_as_percent_of_their_mean_size": 50.5}}}, {"quantity": "the reaction energy, in eV", "methods_and_checks": [{"for": ["H that leaves"], "about": "Plane-wave PAW DFT, with waves that fade out about a cutoff of 510 eV and end at 561, the one k-point (¼, ¼, ¼) and 0.01 eV of Gaussian smearing. A learned potential proposed each route, and r²SCAN and HSE06 each relaxed its ends and its elastic band, unless a member's note says otherwise. The other hybrids are single points on HSE06's path, and the other functionals on r²SCAN's. Each member has its own lowest route, so the partner atoms can differ, as well as what the series changes. A route has a start and an end. Each is this route's own local minimum, with the reactants or the products side by side, and their lowest form can lie well under it. Against 10 measured activation energies of H₂'s reaction with dangling bonds and of the H's loss, with zero-point terms, HSE06 was 0.35 eV off on average (16% of their size). That missed our marks, but beat predicting no change between like cases. The others' mean misses were: HISS 0.36 eV (17%), r²SCAN 0.39 eV (18%). At the Si and Ge of a channel, its barriers counted from H₂ in the gas were on average 0.33 eV too low (21%), and its energies to free an H atom 0.48 eV too high (18%). Some of the measured barriers count from H₂ dissolved in the oxide, which could move that first error by 0.1 eV (6%) either way. Those are all in Si, SiGe, SiC or SiO₂, and no other material's, passivant's or step's energy was checked. On SiO₂ on strained Si₀.₇₅Ge₀.₂₅(001): The disorder of so small a cell leaves a built-in field of about 0.5 V/nm in the film, in HSE06, which shifts its levels with depth. The alloy's order has two planes of pure Si and two of half Ge in turn, which a trend with depth will follow. The three planes beside interface 2 have no Ge."}, {"for": ["HF", "H₂", "H₂O", "NH₃"], "about": "Plane-wave PAW DFT, with waves that fade out about a cutoff of 510 eV and end at 561, the one k-point (¼, ¼, ¼) and 0.01 eV of Gaussian smearing. A learned potential proposed each route, and r²SCAN and HSE06 each relaxed its ends and its elastic band, unless a member's note says otherwise. The other hybrids are single points on HSE06's path, and the other functionals on r²SCAN's. Each member has its own lowest route, so the partner atoms can differ, as well as what the series changes. A route has a start and an end. Each is this route's own local minimum, with the reactants or the products side by side, and their lowest form can lie well under it. A site alone was relaxed once from the clean stack's structure, with no search for lower forms. Against 10 measured activation energies of H₂'s reaction with dangling bonds and of the H's loss, with zero-point terms, HSE06 was 0.35 eV off on average (16% of their size). That missed our marks, but beat predicting no change between like cases. The others' mean misses were: HISS 0.36 eV (17%), r²SCAN 0.39 eV (18%). At the Si and Ge of a channel, its barriers counted from H₂ in the gas were on average 0.33 eV too low (21%), and its energies to free an H atom 0.48 eV too high (18%). Some of the measured barriers count from H₂ dissolved in the oxide, which could move that first error by 0.1 eV (6%) either way. Those are all in Si, SiGe, SiC or SiO₂, and no other material's, passivant's or step's energy was checked. On SiO₂ on strained Si₀.₇₅Ge₀.₂₅(001): The disorder of so small a cell leaves a built-in field of about 0.5 V/nm in the film, in HSE06, which shifts its levels with depth. The alloy's order has two planes of pure Si and two of half Ge in turn, which a trend with depth will follow. The three planes beside interface 2 have no Ge."}], "members": [{"member": "H that leaves", "note": "The step is Si–H–Si → Si–Si + H on a nearby anion, in a cell of charge +1. In HSE06 the path passes a well of at least 0.59 eV, so it is more than one step, and only one of its tops was climbed. In r²SCAN the path passes a well of at least 0.78 eV, so it is more than one step, and only one of its tops was climbed.", "HSE06": 0.72, "HISS": 0.82, "r²SCAN": 0.83}, {"member": "HF", "note": "The step is Si–Si + HF → Si–F + H–Si.", "HSE06": -1.27, "HISS": -1.48, "r²SCAN": -1.3, "r²SCAN+rVV10": -1.27, "RPBE": -0.8}, {"member": "H₂", "note": "The step is Si–Si + H₂ → Si–H + H–Si.", "HSE06": -0.63, "HISS": -0.76, "r²SCAN": -0.53, "r²SCAN+rVV10": -0.49, "RPBE": -0.26}, {"member": "H₂O", "note": "The step is Si–Si + H₂O → Si–OH + H–Si.", "HSE06": -1.18, "HISS": -1.33, "r²SCAN": -1.14, "r²SCAN+rVV10": -1.1, "RPBE": -0.87}, {"member": "NH₃", "note": "The step is Si–Si + NH₃ → Si–NH₂ + H–Si. In HSE06 and r²SCAN the step between the relaxed ends differs from its name, as Si123–N209 also forms and Si98–N209 is bonded at both ends.", "HSE06": -0.86, "HISS": -0.98, "r²SCAN": -0.84, "r²SCAN+rVV10": -0.81, "RPBE": -0.62}], "agreement": {"margin": 0.05, "all methods": {"on_each_member's_sign": {"agree": 5, "disagree": 0}, "on_each_pair's_order": {"agree": 9, "disagree": 1}}, "HISS against HSE06": {"on_each_member's_sign": {"agree": 5, "disagree": 0}, "on_each_pair's_order": {"agree": 10, "disagree": 0}, "mean_difference": -0.102, "mean_absolute_difference_as_percent_of_the_mean_size": 15.2, "mean_absolute_difference_in_changes_between_members_as_percent_of_their_mean_size": 14.3}, "r²SCAN against HSE06": {"on_each_member's_sign": {"agree": 5, "disagree": 0}, "on_each_pair's_order": {"agree": 10, "disagree": 0}, "mean_difference": 0.048, "mean_absolute_difference_as_percent_of_the_mean_size": 6.4, "mean_absolute_difference_in_changes_between_members_as_percent_of_their_mean_size": 7.9}, "r²SCAN+rVV10 against HSE06": {"on_each_member's_sign": {"agree": 4, "disagree": 0}, "on_each_pair's_order": {"agree": 6, "disagree": 0}, "mean_difference": 0.0675, "mean_absolute_difference_as_percent_of_the_mean_size": 6.9, "mean_absolute_difference_in_changes_between_members_as_percent_of_their_mean_size": 20.1}, "RPBE against HSE06": {"on_each_member's_sign": {"agree": 4, "disagree": 0}, "on_each_pair's_order": {"agree": 5, "disagree": 1}, "mean_difference": 0.347, "mean_absolute_difference_as_percent_of_the_mean_size": 35.3, "mean_absolute_difference_in_changes_between_members_as_percent_of_their_mean_size": 33.5}}}]}